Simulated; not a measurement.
{"series": "RhCl3* → RhCl2* + Cl*, on the clean faces of conductors", "what_changes": "the face", "about": "These values are gathered from the members' own records, and the series may have further members that aren't given here. A pair of members is compared in the methods that have both. The methods disagree on it if two put it in opposite orders, each by more than any stated margin, and it's otherwise too close to tell if one is within that margin. Signs are counted likewise. A percentage is null where the mean size is within the margin. Agreement between methods doesn't show that they're right.", "quantities": [{"quantity": "the reaction's energy, in eV", "methods_and_checks": ["Plane-wave PAW DFT. rev-vdW-DF2 made the structures and vibrations, from starts that learned potentials proposed, and r²SCAN+rVV10, optB88-vdW and RPBE are single points on those structures. optB88-vdW is close kin to rev-vdW-DF2, so their agreement shows little, and RPBE has no dispersion, so it binds large fragments too weakly. A star marks what is adsorbed. Each fragment is alone in its cell on a clean face, where a film that grows is crowded and rough. Energies are electronic, with no zero-point energy unless they say so. Against 9 binding energies of H, O and small molecules on Ru, Rh and Ir, derived from measurements, the mean absolute error was 0.33 eV (29% of the mean size) in rev-vdW-DF2, 0.49 (43%) in r²SCAN+rVV10, 0.33 (29%) in optB88-vdW and 0.29 (25%) in RPBE. In rev-vdW-DF2, all of them were too strong. RPBE's error is mostly that of NH₃ and two alkanes, which it binds too weakly or not at all. In rev-vdW-DF2, 7 differences between them of over 0.2 eV (0.61 on average) were 25% off, and 100% had the right sign. So rev-vdW-DF2 missed our pass mark (0.2 eV and 25%, with differences under 50% off and 85% right in sign). Trends between faces are barely tested. No measured case had a halogen, a precursor or a large ligand, or was on Mo or a compound. In all 26 whole reactions that were checked against tabulated enthalpies (of metal halides, carbonyls and RuO₄), all four methods put the way from the gaseous precursor to the film too far uphill, by a mean 1.6 to 1.9 eV a molecule (47% to 57% of the mean size). Their spread doesn't show this error, and how it's shared among the steps is unknown."], "members": [{"member": "MnP-type RhSi(011)", "rev-vdW-DF2": -0.86, "r²SCAN+rVV10": -0.88, "optB88-vdW": -0.82, "RPBE": -0.81}, {"member": "Rh(100)", "note": "RhCl3* has a pose 0.39 eV lower in rev-vdW-DF2 that counts as broken, though its Rh–Cl distance is only 2.98 Å, so its energy depends on where a bond is taken to end.", "rev-vdW-DF2": -0.9, "r²SCAN+rVV10": -1.09, "optB88-vdW": -0.85, "RPBE": -0.58}, {"member": "Rh(111)", "rev-vdW-DF2": -0.32, "r²SCAN+rVV10": -0.42, "optB88-vdW": -0.25, "RPBE": -0.26}, {"member": "Rh(211)", "rev-vdW-DF2": -0.46, "r²SCAN+rVV10": -0.48, "optB88-vdW": -0.44, "RPBE": -0.63}, {"member": "RhAl(110)", "rev-vdW-DF2": -0.93, "r²SCAN+rVV10": -0.91, "optB88-vdW": -0.92, "RPBE": -0.97}], "agreement": {"margin": 0.05, "all methods but RPBE": {"on_each_member's_sign": {"agree": 5, "disagree": 0}, "on_each_pair's_order": {"agree": 7, "disagree": 1, "too_close_to_tell": 2}}, "all methods": {"on_each_member's_sign": {"agree": 5, "disagree": 0}, "on_each_pair's_order": {"agree": 6, "disagree": 2, "too_close_to_tell": 2}}, "r²SCAN+rVV10 against rev-vdW-DF2": {"on_each_member's_sign": {"agree": 5, "disagree": 0}, "on_each_pair's_order": {"agree": 7, "disagree": 0, "too_close_to_tell": 3}, "mean_difference": -0.062, "mean_absolute_difference_as_percent_of_the_mean_size": 10.1, "mean_absolute_difference_in_changes_between_members_as_percent_of_their_mean_size": 30.1}, "optB88-vdW against rev-vdW-DF2": {"on_each_member's_sign": {"agree": 5, "disagree": 0}, "on_each_pair's_order": {"agree": 8, "disagree": 0, "too_close_to_tell": 2}, "mean_difference": 0.038, "mean_absolute_difference_as_percent_of_the_mean_size": 5.5, "mean_absolute_difference_in_changes_between_members_as_percent_of_their_mean_size": 9.0}, "RPBE against rev-vdW-DF2": {"on_each_member's_sign": {"agree": 5, "disagree": 0}, "on_each_pair's_order": {"agree": 7, "disagree": 0, "too_close_to_tell": 3}, "mean_difference": 0.044, "mean_absolute_difference_as_percent_of_the_mean_size": 18.4, "mean_absolute_difference_in_changes_between_members_as_percent_of_their_mean_size": 65.1}}}, {"quantity": "the barrier, as the rise from the reactants to the highest of them, the top and the products, in eV", "methods_and_checks": ["Plane-wave PAW DFT. rev-vdW-DF2 made the structures and vibrations, from starts that learned potentials proposed, and r²SCAN+rVV10, optB88-vdW and RPBE are single points on those structures. optB88-vdW is close kin to rev-vdW-DF2, so their agreement shows little, and RPBE has no dispersion, so it binds large fragments too weakly. A star marks what is adsorbed. Each fragment is alone in its cell on a clean face, where a film that grows is crowded and rough. Energies are electronic, with no zero-point energy unless they say so. Against 15 barriers of small molecules on Ru, Rh, Ir and NiAl, derived from measurements (three are those of functionals that match molecular beams, one of them RPBE), the mean absolute error was 0.41 eV (46% of the mean size) in rev-vdW-DF2, 0.50 (55%) in r²SCAN+rVV10, 0.35 (39%) in optB88-vdW and 0.16 (18%) in RPBE. On average rev-vdW-DF2 put the 7 from the gas 0.56 eV (77%) too low, the 5 splittings on the surface 0.29 eV (31%) too low and the 3 recombinations 0.28 eV (22%) too high. In rev-vdW-DF2, 29 differences between them of over 0.2 eV (0.87 on average) were 58% off, and 86% had the right sign. So rev-vdW-DF2 missed our pass mark (0.2 eV and 25%, with differences under 50% off and 85% right in sign). RPBE met it. Trends between faces are barely tested. No measured case had a halogen, a precursor or a large ligand, or was on Mo or a silicide. In all 26 whole reactions that were checked against tabulated enthalpies (of metal halides, carbonyls and RuO₄), all four methods put the way from the gaseous precursor to the film too far uphill, by a mean 1.6 to 1.9 eV a molecule (47% to 57% of the mean size). Their spread doesn't show this error, and how it's shared among the steps is unknown."]}]}